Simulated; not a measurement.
{"formula": "LiTlZn2Br6", "space_group": "C2/c", "property": "orbital make-up of the electronic states", "method": {"name": "r²SCAN+rVV10, with Löwdin's projections of the states", "program": "our DFT code", "known_error": "In our tests on 61 crystals, our DFT code and VASP agreed within 0.05 eV on a centre and 1 point on a share nine times in ten, but another choice of orbitals often changes a share by 10 to 60% of itself, and typically moves a centre by 0.1 eV, or by 0.3 for an early metal's d and 0.7 for a metal's p."}, "notes": ["Our DFT code projects the states on free atoms' orbitals, made orthogonal by Löwdin's method, and our own script averages over energy, so counts and shares are approximate.", "A shell's centre is the mean energy of the middle 80% of its filled states, over all its element's atoms, and its marks are the means around their 10% and 90% points. Its count includes its share of the bonds, so a formally empty shell has one too.", "In our tests against measurement (in arXiv:1505.05245 and arXiv:2007.11150), r²SCAN put the d states of Zn and Cd 1.6 to 3.2 eV too high.", "Energies are from the valence-band top, and states are counted down to −17 eV. A shell may have gaps between its marks, so its centre is a mean and needn't be a level. Weight in a distant band can pull a mark far out, and the centre too.", "The shares of the highest filled and the lowest empty state are means over any states that are degenerate with them. Those within 0.3 eV can differ, since a flatter band nearby can outweigh that state.", "These states are calculated without spin–orbit coupling, which would split Br 4p and Tl 6p.", "The remaining notes are on the crystal's structure and ground state.", "Without spin–orbit coupling, the gap in r²SCAN+rVV10 of a halide of Tl or Pb is typically about 10% too narrow."], "caution": "Some of these results are doubtful; see the notes after them.", "structure": {"cell": {"a": 14.05, "b": 12.425, "c": 7.533, "beta": 111.96}, "sites": [["Li", "4e", 0, 0.1881, 0.25], ["Tl", "4e", 0, 0.8374, 0.25], ["Zn", "8f", 0.1939, 0.4334, 0.7017], ["Br", "8f", 0.1221, 0.0561, 0.1686], ["Br", "8f", 0.1333, 0.2686, 0.536], ["Br", "8f", 0.1323, 0.4208, 0.9693]], "relaxed_in": "r²SCAN+rVV10", "starting_structure": "a calculated one from the Alexandria database"}, "values": {"filled_shells": {"Tl 6s": {"electrons_per_atom": 2.0, "centre_eV": -3.4, "lower_mark_eV": -5.0, "upper_mark_eV": -0.3}, "Tl 6p": {"electrons_per_atom": 0.9, "centre_eV": null, "lower_mark_eV": null, "upper_mark_eV": -1.4}, "Zn 3d": {"electrons_per_atom": 10.0, "centre_eV": -6.22, "lower_mark_eV": -6.4, "upper_mark_eV": -5.6}, "Br 4p": {"electrons_per_atom": 5.6, "centre_eV": -2.1, "lower_mark_eV": -4.3, "upper_mark_eV": -1.0}}, "shares_within_0.3_eV_of_the_valence_band_top_percent": {"Br 4p": 73, "Tl 6s": 25, "Zn 3d": 1, "the rest": 1}, "shares_within_0.3_eV_of_the_conduction_band_bottom_percent": {"Br 4p": 19, "Tl 6p": 17, "Tl 6s": 1, "the rest": 64}, "shares_of_the_highest_filled_state_percent": {"Br 4p": 73, "Tl 6s": 26, "Zn 3d": 1, "the rest": 1}, "shares_of_the_lowest_empty_state_percent": {"Br 4p": 18, "Tl 6s": 3, "the rest": 79}}, "ground_state": {"method": "r²SCAN+rVV10", "program": "our DFT code", "energy_above_hull_meV_per_atom": 60, "magnetic_order": "none"}, "notes_on_the_results": {"notes": ["Part of Tl 6p lies far down, among the s bands, which pull its lower mark down to −14.5 eV, and can pull its centre too, which comes out at −4.65 eV, so neither is given as a value.", "The rest of the states lies in shells that aren't named, such as most elements' outer s, or in no orbital, as between the atoms. At the conduction-band bottom it is so large that the named shells are a poor description. Most metals' empty p shells aren't projected on, so their neighbours' counts and shares take in part of that weight.", "The remaining notes are on the crystal's structure and ground state.", "The crystal's relaxation moved far from the starting structure."]}, "run_times": {"this_property": ["Our DFT code, r²SCAN+rVV10 single point with density of states (20 atoms, 36 k-points, 392-point k-mesh for the density of states): 2.3 min on 16 vCPUs (Intel Xeon)."]}}